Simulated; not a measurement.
{"formula": "CaPtSi3", "space_group": "I4mm", "property": "electron–phonon coupling and superconductivity", "method": {"name": "Harmonic phonons and their coupling to the electrons by linear response in r²SCAN, without spin–orbit coupling, and then the isotropic Eliashberg equations, with an assumed μ* of 0.13, the conventional value (arXiv:cond-mat/9604124), which we take at the phonons' root mean square energy", "program": "dft", "known_error": "In our tests on 39 superconductors it gave 0.3 to 5.5 times the measured transition temperature, and typically 1.3 times, on 20 its λ was typically 1.5 times the value inferred from experiment, and a few metals that hardly superconduct, or don't, got transitions of up to 12 K."}, "notes": ["The mesh of phonons stands for a supercell 12 Å wide. The electrons' smearing of 0.4 eV, with which the phonons were calculated, can hide a weak charge-density wave. For the sums over the Fermi surface, the phonons and their coupling were interpolated onto a much denser mesh.", "Spin–orbit coupling is left out, which may matter with Pt.", "Our own script gets the gap at 0 K, which is Δ and not 2Δ, from the isotropic transition by Mitrović's fit, the coherence length from that gap, and the penetration depth from λ and the plasma energy, as means over directions for a crystal without defects."], "caution": "Some of these results are doubtful; see the notes after them.", "values": {"electron_phonon_coupling_lambda": 0.51, "lambda_by_the_element_that_moves": {"Ca": 0.09, "Pt": 0.13, "Si": 0.3}, "three_lowest_branches_share_of_lambda_percent": 27, "most_strongly_coupled_share_of_the_zone_that_gives_half_of_lambda_percent": 39, "superconducting_temperature_K": 1.7, "superconducting_temperature_at_other_mu_star_K": {"0.10": 2.8, "0.16": 0.87}, "superconducting_temperature_anisotropic_K": 1.8, "superconducting_temperature_by_mcmillans_formula_K": 2.0, "superconducting_temperature_by_allen_and_dynes_formula_K": 2.0, "superconducting_gap_meV": 0.25, "gap_spread_percent": 40, "london_penetration_depth_nm": 50, "coherence_length_nm": 410, "sommerfeld_coefficient_with_phonon_enhancement_mJ_per_K2_per_mol_of_formula_units": 4.9, "states_of_both_spins_at_fermi_level_per_eV_per_atom": 0.27, "plasma_energy_eV": 4.8, "root_mean_square_fermi_speed_1e6_m_per_s": 0.76, "coupling_weighted_logarithmic_mean_phonon_energy_meV": 20, "coupling_weighted_root_mean_square_phonon_energy_meV": 27, "lambda_times_mean_square_phonon_energy_meV2": 370, "phonon_energy_below_which_half_of_lambda_lies_meV": 20, "highest_phonon_energy_meV": 52}, "structure": {"cell": {"a": 4.224, "c": 9.851}, "sites": [["Ca", "2a", 0, 0, 0], ["Pt", "2a", 0, 0, 0.358], ["Si", "2a", 0, 0, 0.5994], ["Si", "4b", 0, 0.5, 0.2407]], "relaxed_in": "r²SCAN", "starting_structure": "a calculated one from the Materials Project"}, "measured": ["The measured superconducting critical temperature is 2.3 K, from the heat capacity's onset, on a polycrystal with impurity phases (Eguchi et al., arXiv:1006.4807, 2010)."], "ground_state": {"method": "r²SCAN", "program": "dft", "energy_above_hull_meV_per_atom": 12, "magnetic_order": "none"}, "notes_on_the_results": {"notes": ["The anisotropic transition temperature is from equations that let the gap vary over the Fermi surface, and follow the density of states away from the Fermi level. At a quarter of that temperature, the middle 90% of the states at the Fermi level have gaps of 0.23 to 0.33 meV, a spread of 40% of their mean.", "With an eighth of the points on the mesh for the Fermi surface, λ comes out within 1%, and the transition within 0.1 K. The full mesh's density of states is within 3% of the converged one. The phonons' own mesh wasn't refined. At q = (0.5, 0, 0.5) in the reciprocal axes of the cell that is given, where a distortion would double the primitive cell, the phonons are merely interpolated, so an instability there could be missed."]}, "run_times": {"this_property": ["r²SCAN single point, 2 runs (5 atoms): 6 s (128 k-points) and 11 s (972 k-points) on 4 vCPUs (Intel Xeon).", "r²SCAN relaxation (5 atoms, 512 k-points, 4 steps): 13 s on 4 vCPUs (Intel Xeon).", "r²SCAN DFPT electron–phonon coupling with its ground state, Boltzmann resistivity and Eliashberg equations (5 atoms, 432 k-points, 16-point q-mesh, 8,192-point fine k- and q-mesh): 31 min on 16 vCPUs (AMD EPYC).", "Together these used 8.4 vCPU-hours."]}}